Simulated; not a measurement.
{"formula": "Fr2ThI6", "space_group": "Fm-3m", "property": "electric field gradients and quadrupole couplings", "method": {"name": "r²SCAN+rVV10", "program": "dft", "known_error": "In our tests on 74 crystals, 83 quadrupole couplings of various elements lay typically 10% from the measured ones, and within 25% four times in five, though small ones can be far off."}, "notes": ["The gradients are for atoms at rest. Vzz is the tensor's principal value of largest size. A coupling is the size of eQVzz/h, for the isotope's tabulated quadrupole moment Q (Stone, IAEA, INDC(NDS)-0833, 2021).", "Spin–orbit coupling is left out, which can move the gradients at and beside Th and I. In our tests it moved some heavy elements' by next to nothing, and Bi's in Bi₂Se₃ by over half.", "The remaining notes are on the crystal's structure and ground state.", "Nearly all the compounds of Fr from which the hull is built are copies of like elements' compounds, so a missing competing phase is likelier than usual.", "The gap of a halide in r²SCAN+rVV10 is typically 25 to 35% too narrow, by our tests.", "With spin–orbit coupling a gap in r²SCAN+rVV10 is usually too narrow, so it needn't be nearer the real one than the gap without."], "structure": {"cell": {"a": 11.993}, "sites": [["Fr", "8c", 0.25, 0.25, 0.25], ["Th", "4a", 0, 0, 0], ["I", "24e", 0.2552, 0, 0]], "relaxed_in": "r²SCAN+rVV10", "starting_structure": "a guess, made by putting other elements into another crystal's structure, with its cell estimated from like compounds, by learned potentials and a fit to DFT's volumes"}, "values": {"sites": {"Fr": {"Vzz_1e21_V_per_m2": 0.0}, "Th": {"Vzz_1e21_V_per_m2": 0.0}, "I": {"Vzz_1e21_V_per_m2": 5.49, "asymmetry": 0.0, "Vzz_axis": "along ⟨100⟩ (towards a neighbouring Th)", "isotope": "127I", "quadrupole_coupling_size_MHz": 91.4, "highest_NQR_line_MHz": 27.4}}}, "ground_state": {"method": "r²SCAN+rVV10", "program": "dft", "energy_above_hull_meV_per_atom": 0, "magnetic_order": "none"}, "notes_on_the_results": {"notes": ["Among the atoms of I, Vzz lies along 3 different directions.", "By Löwdin's projections, I's p orbital along the axis of Vzz holds 1.71 electrons, and the two across it 1.84 each on average. These counts move charge from anions to cations, so they compare only between sites with like neighbours, and to about 0.03 electron. In our tests an imbalance of under 0.2 electron followed the gradient poorly."]}, "run_times": {"this_property": ["r²SCAN+rVV10 single point with electric field gradients (9 atoms, 5×5×5 k-mesh): 43 s on 4 vCPUs (Intel Xeon).", "r²SCAN+rVV10 single point (9 atoms, 5×5×5 k-mesh): 55 s on 4 vCPUs (Intel Xeon).", "Together these used 6.5 vCPU-minutes."]}}